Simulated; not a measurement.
{"series": "Wet etching by H₂SO₅, as an oxidant, with 3 further water molecules: Si–H, with H or F on the centre", "what_changes": "the number of F groups on the centre", "about": "These values are gathered from the members' own records, and the series may have further members that aren't given here. A pair of members is compared in the methods that have both. The methods disagree on it if two put it in opposite orders, each by more than any stated margin, and it's otherwise too close to tell if one is within that margin. Signs are counted likewise. A percentage is null where the mean size is within the margin. Agreement between methods doesn't show that they're right.", "quantities": [{"quantity": "the free-energy barrier at 25 °C, in kJ/mol, as the largest rise from the separate reactants, their complex or an intermediate", "methods_and_checks": ["Each cluster is a free molecule, whose name gives the bond that breaks after a dash, or as atoms 1 and 2 of its SMILES, and one step's rate isn't a film's etch rate. The functionals' values are def2-TZVPD single points by PySCF 2.15.1, in SMD water unless another continuum is named, on B3LYP-D4's structures, which a learned potential proposed, and with B3LYP-D4's vibrations. Any CCSD(T) is Psi4 1.11's DLPNO, with MP2's correction to the basis limit and ωB97M-V's solvation. The separate reactants are the cluster alone, and the etchant with its waters, each at 1 mol/L but for water, which is pure. Every method's barrier is along the path whose top is the lowest found by ωB97M-V, though it may start from a minimum beside that path, and every method's highest free energy is on that same path, which needn't be the lowest by the other methods. These calculations missed their check against measurements. ωB97M-V's barriers are 13 kJ/mol (17%) off on average for molecules in water, and order 49 of 53 clearly different pairs rightly, but its differences are about as far off as the measured ones are large. Against films' etch rates it's 27 kJ/mol (30%) off for Si, Ge and their compounds, and 44 (54%) too low for metals' oxides. It orders only 24 of 35 clear pairs of films rightly, and wrongly makes nitride faster than silica in dilute HF, and Ge slower than Si in H₂O₂.", "In our oxidations by peroxides, ωB97M-V is on average 14 kJ/mol (about 12% of the barrier) above CCSD(T) at 100 highest saddles whose O–O is over 1.7 Å, by up to 49, but on average level with it at 292 shorter ones. So a barrier with a long O–O is probably too high, and its choice between two mechanisms with unlike O–O lengths is unreliable.", "The products' complex is the lowest oxidised form that was found, which may lie further steps beyond the last saddle.", "The etchant's parts start together, and the cost of bringing them together from a dilute bath is left out."], "members": [{"member": "SiH₃–H", "note": "Oxidation in one step. Its zero leaves out the coming together of HSO₅⁻ and H₃O⁺ from a dilute bath, whose free energy is +20 kJ/mol by ωB97M-V at 1 mol/L, from three waters round each. Its record lists a doubt.", "ωB97M-V": 154.0, "PBE0-D3(BJ)": 122.3, "r²SCAN-D4": 88.0, "LC-ωPBE-D3(BJ)": 174.5, "CCSD(T)": 126.2, "ωB97M-V in C-PCM": 160.2}, {"member": "SiF₃–H", "note": "Oxidation in several steps. Its zero leaves out the coming together of HSO₅⁻ and H₃O⁺ from a dilute bath, whose free energy is +20 kJ/mol by ωB97M-V at 1 mol/L, from three waters round each.", "ωB97M-V": 103.5, "PBE0-D3(BJ)": 83.3, "r²SCAN-D4": 50.1, "LC-ωPBE-D3(BJ)": 117.3, "ωB97M-V in C-PCM": 117.2}], "agreement": {"margin": 4.0, "all methods": {"on_each_member's_sign": {"agree": 2, "disagree": 0}, "on_each_pair's_order": {"agree": 1, "disagree": 0}}, "PBE0-D3(BJ) against ωB97M-V": {"on_each_member's_sign": {"agree": 2, "disagree": 0}, "on_each_pair's_order": {"agree": 1, "disagree": 0}, "mean_difference": -26.0, "mean_absolute_difference_as_percent_of_the_mean_size": 20.2, "mean_absolute_difference_in_changes_between_members_as_percent_of_their_mean_size": 22.8}, "r²SCAN-D4 against ωB97M-V": {"on_each_member's_sign": {"agree": 2, "disagree": 0}, "on_each_pair's_order": {"agree": 1, "disagree": 0}, "mean_difference": -59.7, "mean_absolute_difference_as_percent_of_the_mean_size": 46.4, "mean_absolute_difference_in_changes_between_members_as_percent_of_their_mean_size": 25.0}, "LC-ωPBE-D3(BJ) against ωB97M-V": {"on_each_member's_sign": {"agree": 2, "disagree": 0}, "on_each_pair's_order": {"agree": 1, "disagree": 0}, "mean_difference": 17.1, "mean_absolute_difference_as_percent_of_the_mean_size": 13.3, "mean_absolute_difference_in_changes_between_members_as_percent_of_their_mean_size": 13.3}, "ωB97M-V in C-PCM against ωB97M-V": {"on_each_member's_sign": {"agree": 2, "disagree": 0}, "on_each_pair's_order": {"agree": 1, "disagree": 0}, "mean_difference": 9.95, "mean_absolute_difference_as_percent_of_the_mean_size": 7.7, "mean_absolute_difference_in_changes_between_members_as_percent_of_their_mean_size": 14.9}}}, {"quantity": "the path's highest free energy above the separate reactants at 25 °C, in kJ/mol", "methods_and_checks": ["Each cluster is a free molecule, whose name gives the bond that breaks after a dash, or as atoms 1 and 2 of its SMILES, and one step's rate isn't a film's etch rate. The functionals' values are def2-TZVPD single points by PySCF 2.15.1, in SMD water unless another continuum is named, on B3LYP-D4's structures, which a learned potential proposed, and with B3LYP-D4's vibrations. Any CCSD(T) is Psi4 1.11's DLPNO, with MP2's correction to the basis limit and ωB97M-V's solvation. The separate reactants are the cluster alone, and the etchant with its waters, each at 1 mol/L but for water, which is pure. Every method's barrier is along the path whose top is the lowest found by ωB97M-V, though it may start from a minimum beside that path, and every method's highest free energy is on that same path, which needn't be the lowest by the other methods. These calculations missed their check against measurements. ωB97M-V's barriers are 13 kJ/mol (17%) off on average for molecules in water, and order 49 of 53 clearly different pairs rightly, but its differences are about as far off as the measured ones are large. Against films' etch rates it's 27 kJ/mol (30%) off for Si, Ge and their compounds, and 44 (54%) too low for metals' oxides. It orders only 24 of 35 clear pairs of films rightly, and wrongly makes nitride faster than silica in dilute HF, and Ge slower than Si in H₂O₂.", "In our oxidations by peroxides, ωB97M-V is on average 14 kJ/mol (about 12% of the barrier) above CCSD(T) at 100 highest saddles whose O–O is over 1.7 Å, by up to 49, but on average level with it at 292 shorter ones. So a barrier with a long O–O is probably too high, and its choice between two mechanisms with unlike O–O lengths is unreliable.", "The products' complex is the lowest oxidised form that was found, which may lie further steps beyond the last saddle.", "The etchant's parts start together, and the cost of bringing them together from a dilute bath is left out."], "members": [{"member": "SiH₃–H", "ωB97M-V": 154.0, "PBE0-D3(BJ)": 122.3, "r²SCAN-D4": 88.0, "LC-ωPBE-D3(BJ)": 174.5, "CCSD(T)": 126.2, "ωB97M-V in C-PCM": 160.2}, {"member": "SiF₃–H", "ωB97M-V": 103.5, "PBE0-D3(BJ)": 83.3, "r²SCAN-D4": 50.1, "LC-ωPBE-D3(BJ)": 117.3, "ωB97M-V in C-PCM": 117.2}], "agreement": {"margin": 4.0, "all methods": {"on_each_member's_sign": {"agree": 2, "disagree": 0}, "on_each_pair's_order": {"agree": 1, "disagree": 0}}, "PBE0-D3(BJ) against ωB97M-V": {"on_each_member's_sign": {"agree": 2, "disagree": 0}, "on_each_pair's_order": {"agree": 1, "disagree": 0}, "mean_difference": -26.0, "mean_absolute_difference_as_percent_of_the_mean_size": 20.2, "mean_absolute_difference_in_changes_between_members_as_percent_of_their_mean_size": 22.8}, "r²SCAN-D4 against ωB97M-V": {"on_each_member's_sign": {"agree": 2, "disagree": 0}, "on_each_pair's_order": {"agree": 1, "disagree": 0}, "mean_difference": -59.7, "mean_absolute_difference_as_percent_of_the_mean_size": 46.4, "mean_absolute_difference_in_changes_between_members_as_percent_of_their_mean_size": 25.0}, "LC-ωPBE-D3(BJ) against ωB97M-V": {"on_each_member's_sign": {"agree": 2, "disagree": 0}, "on_each_pair's_order": {"agree": 1, "disagree": 0}, "mean_difference": 17.1, "mean_absolute_difference_as_percent_of_the_mean_size": 13.3, "mean_absolute_difference_in_changes_between_members_as_percent_of_their_mean_size": 13.3}, "ωB97M-V in C-PCM against ωB97M-V": {"on_each_member's_sign": {"agree": 2, "disagree": 0}, "on_each_pair's_order": {"agree": 1, "disagree": 0}, "mean_difference": 9.95, "mean_absolute_difference_as_percent_of_the_mean_size": 7.7, "mean_absolute_difference_in_changes_between_members_as_percent_of_their_mean_size": 14.9}}}, {"quantity": "the free energy of the whole reaction with the neutral reagent, between separate molecules with no explicit water at 25 °C, in kJ/mol", "methods_and_checks": ["Each cluster is a free molecule, whose name gives the bond that breaks after a dash, or as atoms 1 and 2 of its SMILES, and one step's rate isn't a film's etch rate. The functionals' values are def2-TZVPD single points by PySCF 2.15.1, in SMD water unless another continuum is named, on B3LYP-D4's structures, which a learned potential proposed, and with B3LYP-D4's vibrations. Any CCSD(T) is Psi4 1.11's DLPNO, with MP2's correction to the basis limit and ωB97M-V's solvation. The separate reactants are the cluster alone, and the etchant with its waters, each at 1 mol/L but for water, which is pure.", "Against eight measured equilibria, ωB97M-V's net reactions are 28 kJ/mol (109%) too favourable for the four in which HF replaces a borate's OH, and 6 (47%) off on average for the rest."], "members": [{"member": "SiH₃–H", "ωB97M-V": -434.8, "PBE0-D3(BJ)": -428.2, "r²SCAN-D4": -422.7, "LC-ωPBE-D3(BJ)": -438.7, "CCSD(T)": -444.8, "ωB97M-V in C-PCM": -431.3}, {"member": "SiF₃–H", "ωB97M-V": -464.6, "PBE0-D3(BJ)": -459.5, "r²SCAN-D4": -456.9, "LC-ωPBE-D3(BJ)": -468.6, "CCSD(T)": -475.6, "ωB97M-V in C-PCM": -461.7}], "agreement": {"margin": 4.0, "all methods": {"on_each_member's_sign": {"agree": 2, "disagree": 0}, "on_each_pair's_order": {"agree": 1, "disagree": 0}}, "PBE0-D3(BJ) against ωB97M-V": {"on_each_member's_sign": {"agree": 2, "disagree": 0}, "on_each_pair's_order": {"agree": 1, "disagree": 0}, "mean_difference": 5.85, "mean_absolute_difference_as_percent_of_the_mean_size": 1.3, "mean_absolute_difference_in_changes_between_members_as_percent_of_their_mean_size": 5.0}, "r²SCAN-D4 against ωB97M-V": {"on_each_member's_sign": {"agree": 2, "disagree": 0}, "on_each_pair's_order": {"agree": 1, "disagree": 0}, "mean_difference": 9.9, "mean_absolute_difference_as_percent_of_the_mean_size": 2.2, "mean_absolute_difference_in_changes_between_members_as_percent_of_their_mean_size": 14.8}, "LC-ωPBE-D3(BJ) against ωB97M-V": {"on_each_member's_sign": {"agree": 2, "disagree": 0}, "on_each_pair's_order": {"agree": 1, "disagree": 0}, "mean_difference": -3.95, "mean_absolute_difference_as_percent_of_the_mean_size": 0.9, "mean_absolute_difference_in_changes_between_members_as_percent_of_their_mean_size": 0.3}, "CCSD(T) against ωB97M-V": {"on_each_member's_sign": {"agree": 2, "disagree": 0}, "on_each_pair's_order": {"agree": 1, "disagree": 0}, "mean_difference": -10.5, "mean_absolute_difference_as_percent_of_the_mean_size": 2.3, "mean_absolute_difference_in_changes_between_members_as_percent_of_their_mean_size": 3.4}, "ωB97M-V in C-PCM against ωB97M-V": {"on_each_member's_sign": {"agree": 2, "disagree": 0}, "on_each_pair's_order": {"agree": 1, "disagree": 0}, "mean_difference": 3.2, "mean_absolute_difference_as_percent_of_the_mean_size": 0.7, "mean_absolute_difference_in_changes_between_members_as_percent_of_their_mean_size": 2.0}}}]}